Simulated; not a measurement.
{"formula": "ScMnSi2", "space_group": "Pbam", "property": "dilute substitutional solute", "of": {"solute": "Ga"}, "method": {"name": "r²SCAN supercell, relaxed in a fixed cell and corrected for its strain", "program": "dft", "known_error": "In pure non-magnetic metals, plain r²SCAN missed 22 measured heats of solution by 0.13 eV on average and up to 0.5, 32 changes of volume by 0.6 Å³ and up to 3.8, with transition metals' the worst, and 18 bindings with a vacancy by 0.07 eV and up to 0.2, and all three heats at saturation were 0.3 to 0.7 eV too high; no compound was checked; no magnet was checked in this functional."}, "notes": ["One atom of Ga took the place of one of Si or Mn or Sc in an antiferromagnetic supercell of 96 atoms that repeats every 9.2 Å, and the atoms were relaxed in the fixed cell. Each of nine unlike sites was calculated.", "An element's sites are numbered in the order in which the structure lists them.", "The remaining notes are on the crystal's structure and ground state.", "r²SCAN can give a metal moments that are too large, or that the real one lacks, and can choose the wrong order."], "structure": {"cell": {"a": 9.161, "b": 9.865, "c": 7.885}, "sites": [["Sc", "4g", 0.1657, 0.1772, 0], ["Sc", "8i", 0.174, 0.4514, 0.2466], ["Mn", "4e", 0, 0, 0.2411], ["Mn", "8i", 0.0832, 0.7471, 0.2529], ["Si", "4g", 0.0397, 0.6186, 0], ["Si", "4g", 0.1278, 0.8892, 0], ["Si", "4h", 0.0402, 0.6165, 0.5], ["Si", "4h", 0.1023, 0.9035, 0.5], ["Si", "8i", 0.1624, 0.1785, 0.3493]], "relaxed_in": "r²SCAN", "starting_structure": "a calculated one from the Materials Project"}, "values": {"replaces": "Si", "site": ["Si", "4h", 0.1023, 0.9035, 0.5], "heat_of_solution_from_its_element_eV": 0.02, "chemical_potential_of_the_replaced_atom_for_that_heat_from_its_element_eV": -0.14, "heat_of_solution_at_saturation_eV": 0.17, "change_of_volume_Å3_per_solute_atom": 4.1}, "ground_state": {"method": "r²SCAN", "program": "dft", "energy_above_hull_meV_per_atom": 7, "magnetic_order": "antiferromagnetic"}, "notes_on_the_results": {"notes": ["Its heat of solution on Si4 is 0.02 eV, counted from α-Ga (space group Cmce). That is for the growth of the host that favours the solute most, with a chemical potential, counted from the element at 0 K, of −0.14 eV for Si, in equilibrium with solid MnSi from the Materials Project and solid Mn₅Si₃ from the Materials Project. The heat would be 0.13 eV on Si3, 0.39 eV on Si5, 0.50 eV on Si1, 0.52 eV on Si2, 0.66 eV on Mn2, 0.68 eV on Mn1, 1.31 eV on Sc1 and 1.67 eV on Sc2, in the growth that favours each. So those differences needn't be site preferences. The Ga prefers the site of Si4 to that of Mn2 by 0.73 eV where the host is grown poorest in Si, and the site of Si4 to that of Mn2 by 0.56 eV where it is poorest in Mn or Sc. At saturation the heat on Si4 is 0.17 eV, with chemical potentials, counted from the elements at 0 K, of −0.15 eV for Ga and −0.14 eV for Si, in equilibrium with solid MnSi from the Materials Project, solid ScSi from the Materials Project, solid ScGa₃ from the Materials Project and solid Mn₅Si₃ from the Materials Project. The higher the heat at saturation, the less dissolves.", "With the Ga on Si4, relaxing moves the nearest atoms: 4 Mn by 0.04 Å outwards; 4 Si by 0.01 Å outwards on average; 2 Sc by 0.05 Å outwards. The Ga ends 0.11 Å off the site, and as nearest neighbours has 4 Mn at 2.53 Å, 6 Si at 2.81 to 3.02 Å and 2 Sc at 2.88 Å. By the cell's stress and the host's bulk modulus, each atom of Ga would swell the crystal by 4.1 Å³, or 28% of a mean atom's volume. The Ga itself has next to no moment. The cell has a net moment of 0.23 μB.", "On Si3 the Ga would change the volume by +3.7 Å³, and has 2 Mn at 2.43 Å, 2 Si at 2.49 to 2.86 Å and 2 Sc at 2.88 Å. On Si5 it would change the volume by +4.6 Å³, and has 2 Si at 2.46 to 2.84 Å, 3 Mn at 2.57 Å and 3 Sc at 2.78 to 2.83 Å. On Si1 it would change the volume by +3.6 Å³, and has 2 Mn at 2.45 Å, 2 Si at 2.46 to 2.82 Å and 6 Sc at 2.78 to 2.85 Å. On Si2 it would change the volume by +4.0 Å³, and has 4 Mn at 2.53 Å, 5 Sc at 2.75 to 2.86 Å and 1 Si at 2.81 Å. On Mn2 it would change the volume by +4.4 Å³, and has 6 Si at 2.47 to 2.73 Å and 1 Mn at 2.57 Å. On Sc1 it would change the volume by −3.8 Å³, and has 7 Si at 2.72 to 2.91 Å, 6 Mn at 2.96 to 3.18 Å and 2 Sc at 3.20 Å.", "No site between the atoms was calculated. Each cell was relaxed again after the Ga had been pushed 0.3 Å off its place, so that no symmetry could hold it. That gained no more than 0.02 eV. A lower form may still have been missed. Zero-point motion and the entropy of vibrations are left out."]}, "run_times": {"this_property": ["Choice of a supercell: 1 s on 16 vCPUs (Intel Xeon).", "r²SCAN single point, 12 runs (96 atoms, 96 k-points, spin-polarised): 4.2 to 20 min each on 16 vCPUs, summing to 1.8 h.", "r²SCAN relaxation in a fixed cell, 27 runs (96 atoms, 18 k-points, spin-polarised): from 2.9 min (4 steps) to 10 min (7 steps) on 16 vCPUs, summing to 2.0 h.", "Together these used 62 vCPU-hours.", "Its runs, timed or not, include those on the perfect crystal, but not any shared ones behind its elements' energies and its competing phases."]}}